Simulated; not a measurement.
{"formula": "CsLiRhF6", "space_group": "P312", "property": "band gap", "method": {"name": "HSE06, without phonons or spin–orbit coupling", "program": "dft", "known_error": "In our one test on a magnet of a 4d or 5d metal HSE06's gap was about 2 eV wider than the measured one, and in 44 magnetic insulators of 3d metals it missed by 0.7 eV on average."}, "notes": ["An atomic sphere holds only a third to three quarters of a 4d or 5d ion's spin.", "The remaining notes are on the crystal's structure and ground state.", "r²SCAN can choose the wrong magnetic order, or give one to a crystal that really has none."], "caution": "The crystal's structure or ground state is in some doubt; see the notes after the results.", "structure": {"cell": {"a": 5.243, "c": 6.625}, "sites": [["Cs", "1a", 0, 0, 0], ["Li", "1d", "1/3", "2/3", 0.5], ["Rh", "1f", "2/3", "1/3", 0.5], ["F", "6l", 0.3777, 0.0184, 0.6633]], "relaxed_in": "r²SCAN", "starting_structure": "a calculated one from the Alexandria database"}, "values": {"band_gap_eV": 2.35, "gap_type": "direct", "valence_top_at": "M", "conduction_bottom_at": "M", "least_direct_gap_eV": 2.35, "sizes_of_the_largest_moments_within_atomic_spheres_μB": {"Rh": 0.62}}, "ground_state": {"method": "r²SCAN", "program": "dft", "energy_above_hull_meV_per_atom": 31, "band_gap_eV": 0.53, "magnetic_order": "ferromagnetic", "kind_of_order_is_decided_in_this_method": false}, "notes_on_the_results": {"notes": ["Both edges belong to the minority spin.", "The remaining notes are on the crystal's structure and ground state.", "The magnetic order is undecided, since the lowest states are too close to rank with confidence.", "A distortion to a lower symmetry strains the crystal by up to 1.8% and shifts atoms by up to 0.06 Å, which is averaged out in the structure that is given.", "The ground state leaves out spin–orbit coupling, which is strong on Rh, and can change or remove the moments, and with them the order and any gap."]}, "run_times": {"this_property": ["HSE06 single point with band energies (9 atoms, 48 k-points, bands at 3 k-points, spin-polarised): 40 s on 16 vCPUs (Intel Xeon)."]}}